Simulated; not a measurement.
{"formula": "NaAl(AsO4)F", "space_group": "C2/c", "property": "lattice thermal conductivity", "of": {"temperature_K": 300}, "method": {"name": "the phonons' Boltzmann equation with three-phonon, four-phonon and isotope scattering, and wave-like tunnelling between branches, on forces from r²SCAN", "program": "The DFT code, phono3py 4.13 and FourPhonon 1.3, with our own scripts for the force constants", "known_error": "In our test of r²SCAN near 300 K on 44 crystals that are bonded in three dimensions, it lay typically 13% above single crystals' measured values and 50% above polycrystals', and one in ten was off by a factor of 2."}, "notes": ["The conductivity is a mean over directions, for the perfect lattice as it is at 0 K, whether or not that survives to this temperature.", "The force constants were fitted to the forces in 86 randomly displaced supercells, with Born charges found by perturbation theory with r²SCAN.", "The strongest bonds set the cubic forces' share, which says little of a loosely held atom.", "The carriers' medians are weighted by the heat that each mode carries, and that of the free path needn't be the product of the other two. These medians follow whichever modes still carry the heat, so more scattering can raise them.", "Branches are counted from the lowest at each wavevector.", "The phonons' mesh has 490 wavevectors, and a listed mode's share of the heat is that of all its equivalent wavevectors together. The modes nearest Γ also stand for the longer waves that the mesh misses, so their shares, and those of the lowest frequencies, depend on the mesh.", "Tunnelling between branches is in the conductivity, and is left out of the shares of the heat and of the medians.", "An element's sites are numbered in the order in which the structure lists them.", "Wavevectors q are in the reciprocal axes of the conventional cell.", "The remaining notes are on the crystal's structure and ground state.", "The gap in r²SCAN is typically 20 to 30% too narrow, by our tests."], "values": {"conductivity_W_per_m_K": 6.0, "conductivity_by_axis_W_per_m_K": {"a": 6.1, "b": 6.1, "c": 5.2}, "principal_conductivities_W_per_m_K": [5.1, 6.1, 6.9], "isotopically_pure_conductivity_W_per_m_K": 6.0, "conductivity_in_100_nm_grains_W_per_m_K": 4.6, "conductivity_by_axis_within_one_100_nm_grain_W_per_m_K": {"a": 4.8, "b": 4.5, "c": 4.0}, "frequency_below_which_heat_is_carried_in_100_nm_grains_cm-1": {"50%": 104, "90%": 380}, "percent_of_heat_by_the_lowest_three_branches_in_100_nm_grains": 54, "lattice_thermal_diffusivity_mm2_per_s": 2.2, "isochoric_heat_capacity_MJ_per_m3_K": 2.7, "heat_carriers": {"median_free_path_nm": 23, "median_speed_km_per_s": 3.5, "median_lifetime_ps": 5.4, "percent_of_heat_capacity_that_carries_half_the_heat": 0.97}, "frequency_below_which_heat_is_carried_cm-1": {"50%": 78, "90%": 337}, "percent_of_heat_by_frequency_cm-1": {"0 to 50": 20, "50 to 100": 41, "100 to 150": 10, "150 to 200": 10, "200 to 250": 4, "250 to 300": 3, "300 to 350": 3, "350 to 400": 3, "400 to 450": 3, "over 450": 4}, "percent_of_heat_by_branch": {"1": 26, "2": 21, "3": 18, "4": 2, "5": 3, "6": 2, "7 to 48": 27}, "modes_that_carry_the_most_heat": [{"branch": 3, "at": "q = (0, 1/5, 0)", "equivalent_wavevectors": 2, "frequency_cm-1": 63, "speed_km_per_s": 7.9, "lifetime_ps": 14, "percent_of_heat": 2.9}, {"branch": 3, "at": "q = (0, 0, 1/7)", "equivalent_wavevectors": 2, "frequency_cm-1": 52, "speed_km_per_s": 6.6, "lifetime_ps": 21, "percent_of_heat": 2.7}, {"branch": 3, "at": "q = (0, 1/5, 1/7)", "equivalent_wavevectors": 4, "frequency_cm-1": 74, "speed_km_per_s": 6.7, "lifetime_ps": 11, "percent_of_heat": 2.6}, {"branch": 1, "at": "q = (0, 1/5, 0)", "equivalent_wavevectors": 2, "frequency_cm-1": 26, "speed_km_per_s": 3.3, "lifetime_ps": 65, "percent_of_heat": 2.4}, {"branch": 3, "at": "q = (1/7, 0, −1/7)", "equivalent_wavevectors": 2, "frequency_cm-1": 51, "speed_km_per_s": 6.1, "lifetime_ps": 19, "percent_of_heat": 2.2}, {"branch": 2, "at": "q = (1/7, 0, 0)", "equivalent_wavevectors": 2, "frequency_cm-1": 35, "speed_km_per_s": 4.3, "lifetime_ps": 31, "percent_of_heat": 1.8}, {"branch": 2, "at": "q = (0, 1/5, 0)", "equivalent_wavevectors": 2, "frequency_cm-1": 34, "speed_km_per_s": 4.1, "lifetime_ps": 30, "percent_of_heat": 1.7}, {"branch": 2, "at": "q = (0, 1/5, 1/7)", "equivalent_wavevectors": 4, "frequency_cm-1": 48, "speed_km_per_s": 4.3, "lifetime_ps": 16, "percent_of_heat": 1.7}], "heat_capacity_weighted_anharmonic_linewidth_percent_of_frequency": 2.1, "cubic_forces_at_classical_thermal_displacements_percent_of_harmonic": 15, "four_phonon_percent_of_heat_carrying_phonons_scattering": 12, "tunnelling_percent_of_conductivity": 9}, "structure": {"cell": {"a": 6.575, "b": 8.5, "c": 7.009, "beta": 115.5}, "sites": [["Na", "4e", 0, 0.3288, 0.25], ["Al", "4a", 0, 0, 0], ["As", "4e", 0, 0.6857, 0.25], ["O", "8f", 0.1025, 0.2028, 0.6115], ["O", "8f", 0.1994, 0.4361, 0.9157], ["F", "4e", 0, 0.066, 0.25]], "relaxed_in": "r²SCAN", "starting_structure": "a measured one from the Crystallography Open Database"}, "ground_state": {"method": "r²SCAN", "program": "dft", "energy_above_hull_meV_per_atom": 0, "magnetic_order": "none"}, "notes_on_the_results": {"notes": ["The direction of the lowest principal value lies 18° from c.", "The conductivity would be 15% higher without four-phonon scattering, and unchanged in the relaxation-time approximation.", "Our own correction for the longest sound waves, which phono3py's mesh samples poorly, gives 13% of the conductivity.", "The grains' walls are taken to scatter every phonon. The conductivity in grains includes 0.57 W/(m K) of tunnelling, which was calculated again with the walls' scattering added to the modes' widths. The values by axis within one grain include tunnelling.", "Tunnelling isn't calculated again for the mean values without four-phonon scattering and with one isotope of each element, but is held at 0.57 W/(m K).", "By the fitted force constants, the lowest optical mode at Γ is 98 cm⁻¹, with 48% of its kinetic energy on O (35% on O2 and 12% on O1), 29% on Na and 15% on As; and the lowest mode of the waves that double the cell, at q = (1/2, 1/2, 0), is 81 cm⁻¹, moving the atoms mostly along c, with 32% of its kinetic energy on Na, 25% on O (16% on O1), 23% on As and 12% on Al. A mode can be low because its atoms are heavy, so these shares needn't show which atom is held most loosely.", "A separate calculation of its harmonic spectrum, by frozen waves, found no imaginary mode at its own wavevectors."]}, "run_times": {"this_property": ["Drawing of randomly displaced supercells: 2 s on 4 vCPUs (AMD EPYC).", "r²SCAN single point, 70 runs: from 7 s (80 atoms, 4 k-points) to 17 s (80 atoms, 12 k-points) on 16 vCPUs, summing to 11 min.", "r²SCAN single point, 20 runs: from 13 s (64 atoms, 4 k-points) to 23 s (80 atoms, 3 k-points) on 4 vCPUs (AMD EPYC), summing to 5.9 min.", "r²SCAN DFPT permittivity and Born charges with their ground state (16 atoms, 63 k-points, further k-points of its own for the field's response): 13 s on 16 vCPUs (AMD EPYC).", "phono3py and FourPhonon, phonon Boltzmann transport with three-phonon scattering and randomly sampled four-phonon processes, after a fit of force constants to given forces (16 atoms, 490 three-phonon q-points): 6.1 min on 16 vCPUs (Intel Xeon).", "Together these used 5.0 vCPU-hours."]}}